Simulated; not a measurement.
{"formula": "CuTaTe2", "space_group": "P2_1/m", "property": "optical response and colour of a metal", "method": {"name": "r²SCAN", "program": "dft", "known_error": "In our tests on 21 metals, its reflectance near 633 nm missed the measured one by 4 percentage points in the median, but by 19 to 28 in copper, TiN and AuAl₂, and in an earlier test by 38 in VN."}, "notes": ["The spectrum is that of independent particles, without local fields or spin–orbit coupling. The free electrons' damping isn't calculated, but taken as 0.1 eV. The transitions between bands are smeared by 0.1 eV, and their lifetimes, which would smooth peaks and dips, are left out.", "A reflectance is a flat surface's at normal incidence, and the colour is that of its mirror reflection in daylight. They and ε are means over polarisations. The film is free-standing and has that mean ε, and the sunlight is AM1.5G. The sphere is far smaller than the wavelength, and a value for a range is a mean over photon energy.", "r²SCAN puts the filled d bands of Cu too high, so any transitions from them begin too low, in a true metal by some tenths of an eV.", "The lowest plasmon is taken as the first energy at which ε₁ rises through zero with an ε₂ under 2, or under 5 if that zero is sharp. The strongest peak of energy loss can lie far higher. Over 8 eV ε₁ often grazes zero, so the plasmon can be many eV wide, and another zero could have counted. Its energy hasn't been tested against measurement."], "values": {"unscreened_plasma_energy_of_free_electrons_eV": 2.14, "least_unscreened_plasma_energy_over_polarisations_eV": 1.53, "polarisation_of_plasmon_and_onset": "in the direction in which the crystal conducts best", "lowest_plasmon_eV": 18.31, "interband_onset_eV": null, "reflectance_percent": {"450 nm": 41, "550 nm": 38, "633 nm": 37, "650 nm": 37}, "permittivity_at_633_nm": {"ε1": 12, "ε2": 8.4}, "interband_ε2": {"0.5 eV": 16, "0.75 eV": 9.9, "1 eV": 6.1, "1.25 eV": 7.5, "1.5 eV": 7.9, "2 eV": 8.4, "3 eV": 13, "5 eV": 12}, "colour_CIELAB": {"L*": 68, "a*": -1, "b*": -4, "C*": 4}, "sunlight_absorbed_by_an_opaque_piece_percent": 62, "daylight_through_a_10_nm_film_percent": 37, "width_of_hyperbolic_range_eV": 0.0, "absorption_of_a_small_sphere_in_water_um2_per_um3": {"400 to 700 nm": 7.7, "700 to 1350 nm": 4.0}, "mean_interband_ε2_from_800_to_2500_nm": 8.6}, "structure": {"cell": {"a": 6.725, "b": 3.843, "c": 7.313, "beta": 108.36}, "sites": [["Cu", "2e", 0.1038, 0.25, 0.0924], ["Ta", "2e", 0.3296, 0.25, 0.5059], ["Te", "2e", 0.5085, 0.25, 0.2111], ["Te", "2e", 0.9921, 0.25, 0.7056]], "relaxed_in": "r²SCAN", "starting_structure": "a calculated one from the Alexandria database"}, "ground_state": {"method": "r²SCAN", "program": "dft", "energy_above_hull_meV_per_atom": 54, "magnetic_order": "none"}, "notes_on_the_results": {"notes": ["The free electrons' plasma energy is 2.14 eV (2.6 at 52° from a, 2.2 along b and 1.5 at 34° from c). The plasmon is given for light polarised in the direction in which the crystal conducts best. That polarisation's ε₁ first rises through zero at 0.65 eV, but with an ε₂ of 10 that is too damped to count as a plasmon. The lowest zero that is sharp, or has little loss, is the plasmon at 18.31 eV.", "Up to 8 eV, the mean ε₂ of the transitions between bands has a local peak of 15 at 3.3 eV. For light polarised in the direction in which the crystal conducts best, the ε₂ of the transitions between bands is already over 1 at 0.3 eV, the lowest energy that is looked at, so no onset is given. A clear window, in which it stays under 1 just above the plasmon, is looked for only where the plasmon lies under 5 eV.", "At 633 nm, depending on the polarisation, the reflectance runs from 36 to 40%, a contrast of 4 points.", "Between 0.5 and 5 eV, a small sphere of it in water absorbs with its most prominent peak at 0.84 eV, where its cross-section for each volume is 4.1 μm² per μm³ and ε is 0.18 + 15i for the polarisation that absorbs most. By 5 eV that cross-section has risen further, to 37. The sphere's plasmon needs ε₁ near −3.5 and a small ε₂.", "From 0.36 eV to 0.82 eV, ε₁ is negative for one polarisation and positive for another, and that is the widest of several such stretches. But to count as hyperbolic it has to be larger in size than ε₂ in both, and no such range is 0.05 eV wide. Within that stretch it comes nearest at 0.51 eV, where ε is −8.5 + 13i at 50° from c and 5.7 + 8.3i at 32° from a."]}, "run_times": {"this_property": ["r²SCAN single point with independent-particle optics (8 atoms, 336 k-points, 168-point k-mesh for the optics, 126 bands, k·p interpolation between the k-points): 1.7 min on 4 vCPUs (AMD EPYC)."]}}